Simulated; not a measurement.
{"formula": "Ba4As2Te", "space_group": "I4_1/amd", "property": "surface energy and band edges", "of": {"face": "(0 0 1)", "terminations": ["2 Ba, with 2 As at 0.40 Å beneath it as cut", "Te, with 2 Ba at 0.94 Å beneath it as cut"]}, "method": {"name": "r²SCAN+rVV10 on a slab", "program": "dft"}, "notes": ["The slab's two sides differ, so its energy and stress are their means, and any pair of numbers is in the order of the terminations.", "The slab is bare and stoichiometric. A learned potential (PET-OMat) chose its cut.", "The values leave out spin–orbit coupling.", "The remaining notes are on the crystal's structure and ground state.", "Without spin–orbit coupling, a narrow gap in r²SCAN+rVV10 of a compound of Sb, Te, Hg or Tl can be too wide as well as too narrow."], "caution": "Some of these results are doubtful; see the notes after them.", "structure": {"origin_choice": 2, "cell": {"a": 10.544, "c": 10.757}, "sites": [["Ba", "16h", 0, 0.067, 0.7124], ["As", "8c", 0, 0, 0], ["Te", "4b", 0, 0.25, 0.375]], "relaxed_in": "r²SCAN+rVV10", "starting_structure": "a calculated one from the Alexandria database", "slab": {"atoms": 42, "thickness_A": 16.1, "surface_cell": {"a": 10.54, "b": 10.54, "gamma": 90.0}}}, "values": {"mean_surface_energy_J_per_m2": null, "ionisation_energy_eV": null, "electron_affinity_eV": null}, "ground_state": {"method": "r²SCAN+rVV10", "program": "dft", "energy_above_hull_meV_per_atom": 77, "magnetic_order": "none"}, "notes_on_the_results": {"notes": ["As cut, the slab has an electric field inside, from a polar cut or from charge that passes between its sides, and it wasn't relaxed. Another termination of this face needn't have one. Such a field tilts a slab's levels, and makes its energy depend on its thickness. So its figures are unreliable, and none is given as a value.", "The cut breaks 3.6 Ba–As (3.17 Å) and 1.8 Ba–Te (3.47 Å) bonds per nm², besides 5.4 Ba–Te (4.11 Å) contacts, for the two new faces together."], "on_the_method": {"known_error": "None applies, since it gives no value."}}, "run_times": {"this_property": ["The learned potential PET-OMat, first guess at the structure, which DFT may not use (14 atoms): 8 s on 4 vCPUs (AMD EPYC).", "The learned potential PET-OMat, screening and relaxations of candidate slabs, 3 runs (at most 128 atoms): from 64 s (1 face) to 8.1 min (12 faces) on 16 vCPUs, summing to 11 min.", "r²SCAN+rVV10 single point, 22 runs: from 22 s (28 atoms, 42 k-points) to 3.9 min (84 atoms, 18 k-points, cell with vacuum) on 16 vCPUs, summing to 34 min.", "r²SCAN+rVV10 single point, 3 runs (14 atoms): from 22 s (63 k-points) to 25 s (80 k-points) on 4 vCPUs (AMD EPYC), summing to 71 s.", "r²SCAN+rVV10 relaxation in a fixed cell, 8 runs (cell with vacuum): from 1.7 min (56 atoms, 8 k-points, 4 steps) to 14 min (84 atoms, 12 k-points, 17 steps) on 16 vCPUs, summing to 46 min.", "r²SCAN+rVV10 single point with band energies, 3 runs (84 atoms, cell with vacuum): from 5.3 min (18 k-points, bands at 9 k-points) to 13 min (8 k-points, bands at 14 k-points) on 16 vCPUs, summing to 24 min.", "r²SCAN+rVV10 single point with band energies, 2 runs (14 atoms, bands at 1 k-point): 11 s (3×3×3 k-mesh) and 14 s (32 k-points) on 4 vCPUs (AMD EPYC).", "HSE06 single point, 2 runs: 21 s (14 atoms, 3×3×3 k-mesh) and 3.1 min (56 atoms, 2 k-points, cell with vacuum) on 16 vCPUs (AMD EPYC).", "Together these used 32 vCPU-hours.", "These runs were for 6 cuts of its faces together."]}}